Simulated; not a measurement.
{"material": "amorphous SiO₂/largely crystalline HfO₂ with an oxide layer of 75% Ca and 25% Ti", "family": "dipole layers between amorphous silica and largely crystalline hafnia", "design": {"dopant": "Ti", "codopant": "Ca", "share": 75}, "added_cations_1e14_per_cm2": {"Ca": 5.44, "Ti": 1.81}, "method": "Learned potentials made this structure. NEP89 quenched the two films, and PET-MAD relaxed them, and then, with every mass set to 25 u, melted the middle of the stack at 5000 K, held it at 3200 K for 4.5 ps, cooled it to 1400 K in 9 ps and then to 100 K, and relaxed it. r²SCAN at 500 eV (PAW, Γ point, dipole correction) then relaxed it for up to 12 steps, towards 0.12 eV/Å. Atoms tagged 0 stayed where the potentials put them, and those tagged 2 moved as one body. The undoped stacks' and crystalline oxides' values were calculated beforehand in the DFT code, with the same PAW files. A threshold shift is the vacuum step of a blank, which is the same stack with a layer of HfO₂, less this stack's.", "check_against_measurements": "This method missed its check: for six elements, differences between mean shifts were 0.32 V off, where 0.25 was allowed and predicting no change gives 0.44. That supports a large change's direction, and not its size. The other quantities are unchecked. No measured shift was compared for Ca. Measured with Ti alone, in other stacks: about +0.25 V for 1 nm of its oxide (Maeng et al., Applied Physics Letters 96, 082905, 2010).", "limits": "There is no silicon channel, gate metal or fixed charge, and the layer was put at the interface by hand. The potentials have no explicit long-range electrostatics. PET-MAD's energies favour large dipoles more than r²SCAN's do, so it probably exaggerates differences between layers. The slab's free faces can set its gap. The melt's height is fixed by an assumed volume for each oxide, which the added thickness mostly repeats.", "note": "This is one small glass. Its step scatters from glass to glass by 0.6 to 1.2 V, depending on the layer, so only the mean of many is a prediction. A state's shares are as the DFT code divides it among the atoms, and another division would give other shares.", "zero_of_the_shifts": "The blank only adds HfO₂ to HfO₂, which should shift nothing, yet its vacuum step lies 0.26 ± 0.05 V from that of the stack with no layer, for an unknown cause. So the zero of these shifts is unsure by about that much, and those from the blank were mostly more negative than the measured ones.", "threshold_shift_of_all_cells_V": {"mean": -0.563, "standard_error": 0.072, "cells": 128, "mean_from_the_stack_with_no_layer": -0.298}, "r2SCAN": {"vacuum_step_hafnia_less_silica_eV": -1.331, "slab_gap_eV": 3.218, "highest_filled_state_shares": {"O": 0.94, "Si": 0.04, "Hf": 0.0, "Ca": 0.02, "Ti": 0.0}, "lowest_empty_state_shares": {"O": 0.29, "Si": 0.0, "Hf": 0.15, "Ca": 0.01, "Ti": 0.55}, "threshold_shift_V": 0.535, "largest_force_left_eV_per_angstrom": 0.067, "dopants": {"Ca": {"effective_coordination_number": 4.58, "oxygen_bond_angstrom": 2.341, "share_of_its_oxygens_on_Si": 0.67, "share_of_its_oxygens_on_Hf": 0.33}, "Ti": {"effective_coordination_number": 3.97, "oxygen_bond_angstrom": 1.866, "share_of_its_oxygens_on_Si": 0.11, "share_of_its_oxygens_on_Hf": 0.67}}, "Si_O_Si_bridges": 43, "oxygens_on_one_Si": 10, "O_O_bonds": 0}, "structure_from_the_learned_potentials": {"cell_angstrom": [10.5, 10.5, 29.0], "elements": "O Si O O Si O O O Si O O O Si Si O O Si O O Si Si Si O O O O O O O Si Si O O Si O Si Si O Si O O O O O O O Si O O Si O Si O Si O Si O O O Si O O O Si O O Si Si O O O O O O Hf O O Hf O Hf O Hf O O Hf O O O O O O Hf O O Hf Hf O O Hf O Hf O O O O O O Hf Hf Hf O Hf O Hf Hf O Hf O O O O Hf O O O Hf Hf O O Hf O O O Hf O O Hf O O O Hf O O O Ca O O Ti O Ca O O Ca Ca O O Ca O O Ca O Ti", "tags": "111010011110011110000000011011011100110100001000111110100110100100001011222122221211212122112121111122112111112221121122112212211222121112221221111111111111111111", "positions_angstrom": [[6.604, 6.1, 12.513], [7.652, 7.291, 12.174], [5.906, 6.057, 9.467], [5.727, 4.44, 7.541], [3.048, 8.296, 11.097], [9.86, 3.636, 6.141], [4.069, 10.345, 7.88], [7.631, 7.688, 10.6], [0.564, 2.094, 12.212], [6.781, 3.739, 9.841], [3.192, 7.489, 12.488], [3.89, 1.062, 5.537], [5.192, 7.603, 6.325], [6.14, 1.648, 12.666], [1.068, 5.449, 10.744], [3.232, 5.766, 9.337], [1.685, 6.313, 9.52], [2.062, 2.992, 5.89], [9.553, 6.292, 6.299], [6.739, 4.906, 8.698], [4.602, 10.347, 6.334], [10.162, 10.208, 6.767], [0.714, 2.523, 8.077], [4.682, 3.587, 5.453], [3.867, 2.398, 7.796], [6.893, 0.641, 13.668], [2.098, 1.583, 12.482], [0.279, 1.008, 5.97], [8.67, 2.025, 9.18], [8.547, 8.687, 9.662], [3.622, 2.554, 6.176], [0.593, 3.702, 12.557], [4.706, 0.999, 12.246], [7.171, 9.654, 14.262], [6.201, 0.14, 6.502], [4.479, 6.776, 9.169], [2.292, 7.394, 13.871], [0.365, 1.789, 10.598], [4.22, 1.172, 8.822], [3.278, 1.333, 10.087], [7.399, 4.626, 5.565], [4.439, 8.884, 5.627], [8.222, 4.952, 8.012], [5.248, 6.187, 5.53], [5.829, 1.393, 9.188], [1.017, 6.368, 8.006], [5.783, 4.693, 5.948], [9.318, 7.638, 8.635], [1.477, 5.946, 13.523], [1.695, 4.885, 12.193], [2.796, 9.804, 11.528], [3.235, 0.848, 11.638], [9.098, 7.082, 12.841], [8.778, 4.847, 6.465], [6.979, 8.572, 13.04], [7.301, 9.563, 7.004], [8.658, 9.953, 6.226], [3.208, 4.491, 12.09], [1.205, 8.538, 14.112], [10.303, 7.266, 7.39], [7.138, 1.721, 11.378], [10.142, 0.188, 8.321], [4.367, 7.405, 7.695], [7.175, 2.109, 9.817], [7.586, 9.566, 8.607], [0.325, 8.695, 6.736], [10.347, 1.604, 9.088], [0.586, 2.57, 6.462], [1.815, 7.829, 10.141], [6.732, 8.081, 6.602], [9.423, 9.543, 10.649], [4.402, 7.972, 10.267], [8.761, 9.38, 21.533], [5.262, 6.658, 21.732], [1.763, 8.132, 23.118], [8.824, 10.433, 17.924], [3.504, 1.736, 23.542], [0.008, 0.295, 22.012], [5.255, 4.128, 21.535], [0.009, 5.544, 22.019], [6.877, 5.859, 15.916], [5.264, 8.131, 23.122], [3.473, 0.38, 16.188], [0.003, 5.292, 19.874], [7.01, 0.294, 22.019], [7.251, 7.963, 19.047], [7.008, 1.733, 23.547], [10.338, 1.182, 16.076], [0.012, 9.427, 23.485], [1.76, 6.657, 21.73], [1.716, 5.503, 17.956], [8.748, 3.946, 19.441], [1.758, 1.408, 21.726], [5.323, 10.243, 17.855], [8.756, 2.88, 23.123], [1.87, 9.196, 19.352], [3.488, 0.021, 19.74], [8.78, 5.464, 17.995], [7.066, 1.293, 18.018], [10.312, 6.917, 16.353], [1.756, 2.879, 23.119], [7.015, 9.427, 23.495], [3.609, 7.934, 19.783], [5.232, 2.37, 17.765], [3.511, 6.988, 23.542], [7.407, 1.493, 16.052], [3.457, 5.268, 19.92], [5.236, 3.748, 19.428], [10.498, 1.41, 18.148], [1.736, 3.925, 19.417], [0.008, 1.733, 23.543], [3.51, 5.544, 22.017], [8.761, 6.658, 21.731], [3.501, 6.532, 18.319], [3.41, 1.312, 18.029], [8.759, 1.41, 21.729], [8.824, 9.234, 19.459], [0.002, 8.033, 18.929], [3.514, 9.43, 23.493], [0.013, 6.985, 23.546], [2.584, 8.259, 17.518], [4.213, 9.127, 16.319], [5.267, 9.378, 21.537], [5.26, 1.406, 21.733], [6.977, 2.701, 19.609], [8.763, 8.131, 23.119], [7.009, 5.543, 22.02], [3.48, 2.752, 19.637], [1.544, 0.031, 17.93], [3.509, 0.294, 22.016], [6.999, 4.176, 23.496], [1.766, 9.379, 21.532], [5.16, 7.665, 17.668], [5.256, 2.882, 23.121], [6.928, 5.244, 19.785], [0.021, 10.483, 19.916], [5.414, 9.028, 19.413], [8.75, 4.13, 21.538], [7.013, 6.984, 23.547], [1.756, 4.128, 21.536], [6.812, 6.259, 17.857], [0.001, 4.176, 23.492], [3.505, 4.179, 23.493], [8.76, 2.574, 17.946], [9.711, 5.581, 14.415], [0.029, 2.789, 19.693], [10.031, 1.281, 13.144], [9.023, 1.591, 14.928], [1.767, 2.569, 17.821], [5.666, 6.96, 14.343], [5.935, 3.095, 13.313], [5.07, 5.143, 17.917], [10.032, 9.335, 12.704], [5.324, 4.534, 11.651], [8.868, 3.36, 14.768], [3.495, 7.502, 15.008], [6.682, 3.56, 15.411], [8.719, 9.754, 14.729], [5.975, 9.126, 15.255], [0.227, 9.266, 16.05], [7.016, 10.432, 19.864], [10.479, 6.365, 18.01]]}, "structure_after_r2SCAN": {"cell_angstrom": [10.5, 10.5, 29.0], "elements": "O Si O O Si O O O Si O O O Si Si O O Si O O Si Si Si O O O O O O O Si Si O O Si O Si Si O Si O O O O O O O Si O O Si O Si O Si O Si O O O Si O O O Si O O Si Si O O O O O O Hf O O Hf O Hf O Hf O O Hf O O O O O O Hf O O Hf Hf O O Hf O Hf O O O O O O Hf Hf Hf O Hf O Hf Hf O Hf O O O O Hf O O O Hf Hf O O Hf O O O Hf O O Hf O O O Hf O O O Ca O O Ti O Ca O O Ca Ca O O Ca O O Ca O Ti", "tags": "111010011110011110000000011011011100110100001000111110100110100100001011222122221211212122112121111122112111112221121122112212211222121112221221111111111111111111", "positions_angstrom": [[6.649, 5.888, 12.376], [7.67, 7.108, 12.054], [5.885, 6.034, 9.47], [5.727, 4.44, 7.541], [3.01, 8.23, 11.082], [9.86, 3.636, 6.141], [4.069, 10.345, 7.88], [7.616, 7.593, 10.511], [0.57, 1.969, 12.194], [6.787, 3.72, 9.819], [3.205, 7.358, 12.423], [3.89, 1.062, 5.537], [5.192, 7.603, 6.325], [6.119, 1.471, 12.616], [1.049, 5.312, 10.673], [3.236, 5.758, 9.335], [1.674, 6.249, 9.508], [2.062, 2.992, 5.89], [9.553, 6.292, 6.299], [6.739, 4.906, 8.698], [4.602, 10.347, 6.334], [10.162, 10.208, 6.767], [0.714, 2.523, 8.077], [4.682, 3.587, 5.453], [3.867, 2.398, 7.796], [6.936, 0.419, 13.518], [2.114, 1.512, 12.501], [0.279, 1.008, 5.97], [8.684, 2.031, 9.186], [8.52, 8.658, 9.645], [3.622, 2.554, 6.176], [0.544, 3.581, 12.52], [4.706, 0.772, 12.211], [7.171, 9.432, 14.138], [6.201, 0.14, 6.502], [4.479, 6.776, 9.169], [2.296, 7.191, 13.791], [0.411, 1.712, 10.579], [4.22, 1.172, 8.822], [3.285, 1.277, 10.098], [7.399, 4.626, 5.565], [4.439, 8.884, 5.627], [8.222, 4.952, 8.012], [5.248, 6.187, 5.53], [5.828, 1.397, 9.163], [1.017, 6.368, 8.006], [5.783, 4.693, 5.948], [9.318, 7.638, 8.635], [1.456, 5.789, 13.423], [1.669, 4.734, 12.112], [2.689, 9.722, 11.533], [3.211, 0.742, 11.632], [9.129, 6.905, 12.691], [8.778, 4.847, 6.465], [6.963, 8.342, 12.936], [7.301, 9.563, 7.004], [8.658, 9.953, 6.226], [3.176, 4.32, 12.007], [1.254, 8.365, 14.063], [10.303, 7.266, 7.39], [7.11, 1.69, 11.344], [10.142, 0.188, 8.321], [4.367, 7.405, 7.695], [7.178, 2.094, 9.791], [7.586, 9.566, 8.607], [0.325, 8.695, 6.736], [10.347, 1.604, 9.088], [0.586, 2.57, 6.462], [1.752, 7.746, 10.175], [6.732, 8.081, 6.602], [9.357, 9.514, 10.656], [4.365, 7.998, 10.231], [8.733, 9.043, 21.316], [5.234, 6.32, 21.515], [1.735, 7.794, 22.901], [8.796, 10.119, 17.716], [3.476, 1.399, 23.325], [-0.02, -0.042, 21.795], [5.227, 3.791, 21.319], [-0.019, 5.207, 21.802], [6.907, 5.615, 15.734], [5.236, 7.794, 22.906], [3.442, 0.101, 15.978], [-0.018, 4.988, 19.658], [6.982, -0.044, 21.802], [7.235, 7.661, 18.842], [6.98, 1.396, 23.33], [10.31, 0.932, 15.91], [-0.016, 9.09, 23.268], [1.732, 6.32, 21.513], [1.694, 5.221, 17.745], [8.72, 3.641, 19.234], [1.73, 1.07, 21.509], [5.268, 9.961, 17.681], [8.728, 2.543, 22.906], [1.849, 8.893, 19.141], [3.457, -0.3, 19.529], [8.757, 5.162, 17.792], [7.023, 0.976, 17.851], [10.278, 6.614, 16.132], [1.728, 2.542, 22.902], [6.987, 9.09, 23.278], [3.581, 7.604, 19.583], [5.207, 2.085, 17.548], [3.483, 6.65, 23.325], [7.364, 1.188, 15.896], [3.444, 4.945, 19.686], [5.198, 3.444, 19.205], [10.467, 1.12, 17.966], [1.709, 3.625, 19.198], [-0.02, 1.395, 23.326], [3.482, 5.207, 21.8], [8.733, 6.321, 21.514], [3.485, 6.23, 18.096], [3.367, 1.021, 17.818], [8.731, 1.073, 21.513], [8.802, 8.922, 19.248], [-0.032, 7.739, 18.668], [3.486, 9.092, 23.276], [-0.015, 6.648, 23.329], [2.574, 7.994, 17.337], [4.188, 8.862, 16.139], [5.239, 9.041, 21.32], [5.232, 1.069, 21.516], [6.937, 2.389, 19.415], [8.735, 7.794, 22.903], [6.981, 5.206, 21.803], [3.448, 2.435, 19.422], [1.515, -0.252, 17.734], [3.481, -0.044, 21.799], [6.971, 3.838, 23.28], [1.738, 9.041, 21.315], [5.146, 7.376, 17.474], [5.228, 2.544, 22.904], [6.894, 4.932, 19.566], [-0.012, 10.165, 19.706], [5.377, 8.717, 19.212], [8.722, 3.793, 21.322], [6.985, 6.646, 23.33], [1.728, 3.791, 21.319], [6.792, 5.98, 17.668], [-0.027, 3.838, 23.276], [3.477, 3.841, 23.277], [8.721, 2.27, 17.762], [9.616, 5.297, 14.236], [0.003, 2.49, 19.501], [10.031, 1.106, 13.062], [8.977, 1.351, 14.796], [1.726, 2.286, 17.614], [5.69, 6.731, 14.203], [5.844, 2.885, 13.308], [5.056, 4.843, 17.677], [10.096, 9.155, 12.623], [5.296, 4.335, 11.6], [8.778, 3.115, 14.658], [3.509, 7.182, 14.912], [6.602, 3.287, 15.38], [8.718, 9.505, 14.595], [5.967, 8.905, 15.116], [0.168, 8.991, 15.952], [6.992, 10.111, 19.655], [10.449, 6.055, 17.783]]}, "run_times": ["melt and quench of 2 cells with the learned potential PET-MAD, 64 runs (162 atoms): 3,599 to 6,695 s each on 4 vCPUs (AMD EPYC, Intel Xeon).", "r²SCAN relaxation, 128 runs (162 atoms): 122 to 796 s each on 16 vCPUs (AMD EPYC, Intel Xeon).", "HSE06 single point, 4 runs (162 atoms): 448 to 781 s each on 16 vCPUs (AMD EPYC, Intel Xeon)."]}